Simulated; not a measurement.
{"formula": "TaFeIrAl", "space_group": "F-43m", "property": "magnetocrystalline anisotropy and orbital moments", "method": {"name": "r²SCAN with spin–orbit coupling, in the projected form, by second variation, summed by tetrahedra", "program": "dft", "known_error": "On 20 ferromagnetic metals in our tests, given their measured structures and orders, it had the measured easy direction for 16 and the anisotropy constant within a factor of two for 10, but another order can reverse its sign. r²SCAN has no unique form for spins that can tilt. On 60 random magnets with small cells, in the DFT code but with smearing, older PAW data and coarser k-meshes, the spin–orbit part in its multicollinear form, which we trust less, differed from the projected form's by a median of 21%, and had the other sign for 6. In the projected form, second variation came within 10% of self-consistent runs for 56 of the 58 of those that had both."}, "notes": ["With so heavy an element, second variation can be a third off a self-consistent result.", "The anisotropy is for 0 K, and includes the dipolar energy. We haven't tested the orbital moments against measurements.", "The remaining notes are on the crystal's structure and ground state.", "r²SCAN can give a metal moments that are too large, or that the real one lacks, and can choose the wrong order."], "caution": "The crystal's structure or ground state is in some doubt; see the notes after the results.", "values": {"anisotropy_constant_MJ_per_m3": -3.9, "anisotropy_energy_meV_per_magnetic_atom": -1.4, "easy_plane_at_right_angles_to": "c", "direction_is_clear_of_the_k_point_error": true, "orbital_moments_μB": {"spins along c": {"Fe": 0.042, "Ir": 0.025}, "spins along a": {"Fe": 0.033, "Ir": 0.01}}}, "structure": {"cell": {"a": 6.111}, "sites": [["Ta", "4a", 0, 0, 0], ["Fe", "4c", 0.25, 0.25, 0.25], ["Ir", "4d", 0.75, 0.75, 0.75], ["Al", "4b", 0.5, 0.5, 0.5]], "relaxed_in": "r²SCAN", "starting_structure": "a calculated one from the Open Quantum Materials Database"}, "ground_state": {"method": "r²SCAN", "program": "dft", "energy_above_hull_meV_per_atom": 0, "magnetic_order": "antiferromagnetic"}, "notes_on_the_results": {"notes": ["In the calculated order, spins are opposed in 2/3 of the Fe–Fe pairs at 4.32 Å and in none at 6.11 Å. The real crystal's pattern can be another.", "Spin–orbit coupling is added to the collinear state by second variation. In r²SCAN the spin moments within atomic spheres are Fe ±1.90, Ir ±0.10 μB.", "The spins lie in the plane at right angles to c. Along c they cost 1.39 meV per magnetic atom more, so K = −3.90 MJ/m³, to within about 0.24 from the k-points and how they are summed. The order has less symmetry than the crystal, and this is for the domain whose spins are reversed by the shortest step along [011] and kept by that along [110].", "In meV per magnetic atom, the energy along a less that along c is made of −1.33 from spin–orbit coupling in second variation with smearing, −0.05 from removing the smearing and −0.01 from the dipolar fields between the atoms (without a sample's shape). Half the change in each element's spin–orbit energy is Ta −0.16, Fe +0.12, Ir −1.01, Al +0.00. That splits what two elements cause together equally between them, and would add up to the first part if second order were exact.", "Orbital moments are means over a site's atoms, projected on orthogonalised (Löwdin) atomic orbitals, in second variation, and positive where parallel to the atom's spin.", "The dipolar part is summed over the spin density of the run without spin–orbit coupling. It leaves out each atom's field on itself, taking an atom to be all the points that lie nearest to it.", "In its projected form, r²SCAN sees the spin density only along the direction that is being tested, so a tilt of the spins away from that direction has no exchange field.", "The finest k-mesh has 3,456 points. The directions' energies are summed on it by tetrahedra, which have no smearing but converge more slowly with the k-mesh. The density, the spin and orbital moments and the elements' shares have a Gaussian smearing of 0.1 eV. The PAW data and the cutoff, of 627 eV, are the defaults of the DFT code.", "The remaining notes are on the crystal's structure and ground state.", "In its magnetic order, a distortion strains the crystal by up to 0.4%, which is averaged out in the structure that is given."]}, "run_times": {"this_property": ["r²SCAN single point (8 atoms, 432 k-points, spin-polarised): 38 s on 4 vCPUs (Intel Xeon).", "NumPy and SciPy, dipolar sum over the spin density: 4 s on 4 vCPUs (Intel Xeon).", "r²SCAN single point with force-theorem magnetic anisotropy, continued from the converged state (8 atoms, 432 k-points, 3,456-point k-mesh for the non-self-consistent bands, spin-polarised): 4.5 min on 4 vCPUs (Intel Xeon).", "Together these used 21 vCPU-minutes."]}}